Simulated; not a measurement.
{"formula": "LuMnF7", "space_group": "P2_1/m", "property": "refractive index and optical absorption", "method": {"name": "r²SCAN+U by independent particles, moved to HSE06's gap, without excitons, local fields, phonons or spin–orbit coupling", "program": "dft", "known_error": "We have no test on magnets, and in our tests on 54 other crystals with direct gaps over 1.2 eV, it missed the refractive index measured below the gap by 3% on average."}, "notes": ["In a magnet one shift for all transitions is crude, and those within an ion's own shell, which colour many such crystals, are missing.", "Spin–orbit coupling, which is left out, may change the gap and this spectrum.", "r²SCAN puts lutetium's filled 4f level too high, so it may form the valence top here or mix into it, where a real crystal's doesn't.", "The onsets share the error of HSE06's gap. In our tests on 44 magnetic insulators of 3d metals, HSE06 missed the measured gap, mostly an edge of absorption, by 0.7 eV on average, and was usually too wide.", "The remaining notes are on the crystal's structure and ground state.", "In our tests on five chlorides and bromides, the gap in r²SCAN with a U was up to 1.5 eV too narrow. We have tested no fluoride, whose gap may be several eV too narrow.", "r²SCAN+U can choose the wrong magnetic order, or give one to a crystal that really has none."], "values": {"refractive_index_at_long_wavelengths": 1.62, "electronic_permittivity": 2.62, "refractive_index_at_589_nm": 1.64, "refractive_index_at_589_nm_by_polarisation": {"at 6° from a": 1.62, "along b": 1.64, "nearly perpendicular to the ab plane": 1.67}, "birefringence_at_long_wavelengths": 0.038, "birefringence_at_589_nm": 0.041, "abbe_number": 35, "onset_of_direct_absorption_at_1_per_μm_eV": 4.87, "onset_above_band_gap_eV": 0.14, "onset_of_direct_absorption_at_10_per_μm_eV": 5.17, "direct_absorption_at_589_nm_per_μm": 0, "efficiency_of_an_ideal_solar_cell_0.5_μm_thick_by_direct_absorption_percent": 0.0}, "structure": {"cell": {"a": 5.689, "b": 5.469, "c": 7.906, "beta": 104.28}, "sites": [["Lu", "2e", 0.1513, 0.25, 0.1982], ["Mn", "2e", 0.32, 0.25, 0.7255], ["F", "2a", 0, 0, 0], ["F", "2e", 0.2792, 0.25, 0.4896], ["F", "2e", 0.3747, 0.25, 0.9571], ["F", "4f", 0.0924, 0.0119, 0.7], ["F", "4f", 0.4474, 0.5172, 0.2599]], "relaxed_in": "r²SCAN+U (U = 1.7 eV on Mn)", "starting_structure": "a guess, made by putting other elements into another crystal's structure, and relaxing or resizing it with learned potentials"}, "ground_state": {"method": "r²SCAN+U", "program": "dft", "energy_above_hull_meV_per_atom": 0, "magnetic_order": "antiferromagnetic"}, "notes_on_the_results": {"notes": ["Every transition is moved up by 1.63 eV, which makes the least direct gap 4.73 eV, as in HSE06. That is also its band gap.", "The transition across r²SCAN+U's least direct gap is forbidden or nearly so: its Kane energy 2|p|²/m is under 0.01 eV. The first transition at that point whose mean Kane energy is 1 eV or more lies 3.05 eV higher.", "Some polarisation reaches 1 per μm at 4.83 eV, and at 4.92 eV all of them do, a spread of 0.08 eV. The first polarisation lies at 41° from a and the last at 25° from c, 89° apart.", "Up to 12 eV, the mean ε₂, smoothed by 0.1 eV, has peaks of 1.0 at 5.3 eV, 2.5 at 7.2 eV, 3.4 at 8.4 eV and 2.0 at 10.0 eV."]}, "run_times": {"this_property": ["HSE06 single point with band energies (36 atoms, 12 k-points, bands at 4 k-points, spin-polarised): 60 s on 16 vCPUs (AMD EPYC).", "r²SCAN+U single point with independent-particle optics (36 atoms, 105 k-points, 322 bands, k·p interpolation between the k-points, spin-polarised): 2.2 min on 16 vCPUs (AMD EPYC).", "r²SCAN+U single point with independent-particle optics (36 atoms, 105 k-points, 1 k-point for the optics, 96 empty bands, spin-polarised): 3.1 min on 16 vCPUs (Intel Xeon).", "Together these used 1.7 vCPU-hours."]}}